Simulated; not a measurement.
{"formula": "Cs2IrO2F4", "space_group": "C2/m", "property": "effective masses", "method": {"name": "r²SCAN without spin–orbit coupling or phonons, as the bare bands' conductivity masses, averaged over each edge's carriers at 300 K", "program": "The DFT code and BoltzTraP2 26.3.1"}, "notes": ["A carrier's mass is the harmonic mean over directions.", "The distance to the next band is the least at one k-point, among the states within 0.1 eV of the edge.", "The masses are averaged over magnetic domains.", "Spin–orbit coupling on its heavy atoms can change the masses markedly.", "The moments are held in their order, which a real crystal may have lost at 300 K. Another order, even of nearly the same energy, can halve or double a heavy mass.", "Values are capped at 50 mₑ. A heavier mass is only rough, and the interpolation's noise can make it far too light.", "The remaining notes are on the crystal's structure and ground state.", "r²SCAN can choose the wrong magnetic order, or give one to a crystal that really has none."], "caution": "Some of these results are doubtful; see the notes after them.", "values": {"electron_mass_mₑ": "over 50", "electron_masses_by_direction_mₑ": {"at 5° from the normal to the bc plane": "over 50", "along b": "over 50", "at 5° from c": "over 50"}, "electron_density_of_states_mass_mₑ": 24, "effective_density_of_conduction_states_at_300_K_per_cm3": 3e+21, "distance_to_the_next_conduction_band_of_its_spin_eV": 0.27, "hole_mass_mₑ": "over 50", "hole_masses_by_direction_mₑ": {"at 12° from [101]": 44, "along b": "over 50", "at 28° from [10−1]": "over 50"}, "hole_density_of_states_mass_mₑ": 20, "effective_density_of_valence_states_at_300_K_per_cm3": 2.3e+21, "distance_to_the_next_valence_band_of_its_spin_eV": 1.06}, "structure": {"cell": {"a": 10.746, "b": 6.318, "c": 4.985, "beta": 90.61}, "sites": [["Cs", "4i", 0.3335, 0, 0.7022], ["Ir", "2a", 0, 0, 0], ["O", "4i", 0.1347, 0, 0.2113], ["F", "8j", 0.0758, 0.2269, 0.7876]], "relaxed_in": "r²SCAN", "starting_structure": "a calculated one from the Alexandria database"}, "ground_state": {"method": "r²SCAN", "program": "dft", "energy_above_hull_meV_per_atom": 16, "magnetic_order": "antiferromagnetic"}, "notes_on_the_results": {"notes": ["Electrons: 84 mₑ at 5° from the normal to the bc plane, 180 along b and 190 at 5° from c, with a harmonic mean of 130. Their density-of-states mass, with all bands and valleys, is 24.3 mₑ. At the edge's own wavevector, the next band of its spin lies 0.28 eV higher. Among the states within 0.1 eV of the edge, that vertical distance falls to about 0.27 eV.", "Holes: 43.8 mₑ at 12° from [101], 78 along b and 270 at 28° from [10−1], with a harmonic mean of 76. Their density-of-states mass, with all bands and valleys, is 20.0 mₑ. At the edge's own wavevector, the next band of its spin lies 1.14 eV lower. Among the states within 0.1 eV of the edge, that vertical distance falls to about 1.06 eV.", "The gap of these bands, 0.37 eV, is well under HSE06's, 1.81, so their edges may be other states than the real ones, or have other shapes.", "The magnetic cell is twice as large as the crystal's primitive cell. That folds the bands, so the next band can be the same one, brought from another wavevector.", "The remaining notes are on the crystal's structure and ground state.", "In r²SCAN, a gap as narrow as this crystal's is often half the real one, or less."], "on_the_method": {"known_error": "We have no test on magnets or on bands as narrow as its electrons' and holes', whose masses depend strongly on the functional, and whose real carriers often hop as small polarons."}}, "run_times": {"this_property": ["r²SCAN single point with band energies, 4 runs (18 atoms, 126 k-points, spin-polarised): from 31 s (bands at 40 k-points) to 62 s (bands at 88 k-points) on 16 vCPUs, summing to 3.0 min.", "BoltzTraP2, band interpolation and Boltzmann transport (18 atoms, 6 bands, 88 irreducible k-points): 3 s on 4 vCPUs (Intel Xeon).", "Together these used 49 vCPU-minutes."]}}